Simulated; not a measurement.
{"formula": "RbDyZnTe3", "space_group": "Cmcm", "property": "lattice thermal conductivity", "of": {"temperature_K": 600}, "method": {"name": "the phonons' Boltzmann equation with three-phonon, four-phonon and isotope scattering, and wave-like tunnelling between branches, on forces from r²SCAN+rVV10", "program": "Our DFT code, phono3py 4.13 and FourPhonon 1.3, with our own scripts for the force constants", "known_error": "In our tests near 300 K, some in PBEsol, crystals that were too anharmonic for this method or had imaginary modes came out at 0.3 to 4 times the measured value."}, "notes": ["The crystal is taken as perfectly ordered, and any mixing of its elements on one kind of site, as in a solid solution, would usually lower the conductivity, and greatly if their masses differ widely.", "An element's sites are numbered in the order in which the structure lists them.", "Wavevectors q are in the reciprocal axes of the conventional cell. After ≡ comes the shortest equivalent one.", "Our tests of these vibrations against measurement had no crystal with a partly filled 4f shell in the core.", "The values leave out spin–orbit coupling.", "The remaining notes are on the crystal's structure and ground state.", "Dy is calculated as trivalent, with its 4f electrons held in the core, so their moment and levels are left out. Its PAW file is pslibrary's, regenerated with an added f projector that was set by agreement with VASP.", "The gap in r²SCAN+rVV10 is typically 20 to 30% too narrow, by our tests.", "With spin–orbit coupling a gap in r²SCAN+rVV10 is usually too narrow, so it needn't be nearer the real one than the gap without.", "The ground state's values with spin–orbit coupling are our DFT code's without it, plus the changes that VASP finds in r²SCAN, since our DFT code can't add it with our PAW files that hold 4f electrons in the core."], "caution": "Some of these results are doubtful; see the notes after them.", "values": {"conductivity_W_per_m_K": null}, "structure": {"cell": {"a": 4.369, "b": 15.958, "c": 11.58}, "sites": [["Rb", "4c", 0, 0.2525, 0.25], ["Dy", "4a", 0, 0, 0], ["Zn", "4c", 0, 0.5389, 0.25], ["Te", "4c", 0, 0.9357, 0.25], ["Te", "8f", 0, 0.3716, 0.5591]], "relaxed_in": "r²SCAN+rVV10", "starting_structure": "a calculated one from the Open Quantum Materials Database"}, "ground_state": {"method": "r²SCAN+rVV10", "program": "our DFT code", "energy_above_hull_meV_per_atom": 0, "magnetic_order_without_4f_moments": "none"}, "notes_on_the_results": {"notes": ["The conductivity isn't settled, since in displacements as large as thermal motion's at 600 K the cubic forces are 30.9% of the harmonic ones, and we trust force constants of the lattice at rest only up to 30%. Its phonons' widths are on average 5.5% of their frequencies. The fitted force constants give no imaginary phonon.", "The solution itself came to 0.58 W/(m K), as a mean over directions. That and the figures below may be far off, and count as no values. In our tests, crystals that were too anharmonic mostly came out at 0.4 to 0.9 times their measured conductivities, but CuI at 4 times. The force constants were fitted to the forces in 118 randomly displaced supercells, with Born charges found by perturbation theory in our DFT code with r²SCAN.", "By direction, the solution came to 0.97 W/(m K) along a, 0.24 along b and 0.54 along c.", "The heat capacity is 1.22 MJ/(m³ K). In displacements as large as classical thermal motion's, the cubic forces are 31% of the harmonic ones. The strongest bonds set that figure, which says little of a loosely held atom. Over all the modes, most of which carry little heat, the phonons' widths are on average 5.5% of their frequencies. Four-phonon collisions make 21% of the scattering of those that carry the heat.", "Half of the heat is carried by phonons below 33 cm⁻¹, and nine tenths below 82, in a spectrum that reaches 196. Half is carried by free paths of over 6.9 nm, in modes that hold 2.2% of the heat capacity. Half is carried by phonons that are faster than 1.4 km/s, and half by those that live longer than 4.6 ps. These medians follow whichever modes still carry the heat, so more scattering can raise them. Those figures are of the mean over directions. In the worst one, half of the heat is carried by modes that hold 0.29% of the heat capacity, and the carriers' velocities have a median component that way of 0.87 km/s, and their lifetimes a median of 7.6 ps. In the best, those are 1.4%, 1.3 km/s and 4.9 ps.", "By frequency, in steps of 20 cm⁻¹ from zero, the shares of the heat are 27, 38, 16, 8, 4 and 2%, with 4% above 120. By branch, counted from the lowest at each wavevector, the first 6 carry 19, 20, 17, 9, 9 and 2%, and the other 30 together 23%.", "These are the 8 modes with the largest shares of the heat on this mesh of 750 wavevectors, each with its number of equivalent wavevectors, its frequency, speed and lifetime, and their joint share: branch 3 at q = (1/15, 0, 0), ×2, 16 cm⁻¹, 3.1 km/s, 41 ps, 4.6%; branch 2 at q = (1/15, 0, 1/5), ×4, 16 cm⁻¹, 1.9 km/s, 18 ps, 1.4%; branch 3 at q = (1/15, 1/5, 0), ×4, 19 cm⁻¹, 2.9 km/s, 8.9 ps, 1.4%; branch 3 at q = (0, 1/5, 0), ×2, 9 cm⁻¹, 2.1 km/s, 32 ps, 1.3%; branch 2 at q = (1/15, 0, 0), ×2, 9 cm⁻¹, 1.8 km/s, 34 ps, 1.2%; branch 2 at q = (1/15, 1/5, 1/5), ×8, 17 cm⁻¹, 1.8 km/s, 11 ps, 1.2%; branch 4 at q = (2/15, 1/5, 1/5), ×8, 36 cm⁻¹, 2.5 km/s, 6.5 ps, 1.2%; branch 2 at q = (1/15, 1/5, 0), ×4, 10 cm⁻¹, 1.7 km/s, 20 ps, 1.1%. The modes nearest Γ also stand for the longer waves that the mesh misses, so their shares, and those of the lowest frequencies, depend on the mesh. The four-phonon rates are sampled at random, so the lifetime and share of a mode that is scattered mostly that way can be far off.", "It would be 25% higher without four-phonon scattering, the same with one isotope of each element, and 1% lower by relaxation times, which treat every collision as resisting the flow. Tunnelling between modes gives 20% of it, or 0.12 W/(m K), which is left out of the shares of the heat above. Our own correction for the longest sound waves, which phono3py's mesh samples poorly, gives 7% of the conductivity. In grains of 100 nm, whose walls scatter every phonon, it is 0.53 W/(m K), or 91% as much. That includes 0.12 W/(m K) of tunnelling, which was calculated again with the walls' scattering added to the modes' widths. Of the heat in those grains, tunnelling aside, half is carried below 36 cm⁻¹ and nine tenths below 85, and the lowest three branches carry 52%. With tunnelling, the conductivity within such a grain is 0.85 W/(m K) along a, 0.22 along b and 0.51 along c. Tunnelling isn't calculated again for the mean values without four-phonon scattering and with one isotope of each element, but is held at 0.12 W/(m K).", "By the fitted force constants, the lowest optical mode at Γ is 27 cm⁻¹, with 44% of its kinetic energy on Te (33% on Te2 and 11% on Te1), 32% on Dy and 23% on Rb; and the lowest mode of the waves that double the cell, at the zone-boundary point q = (1, 0, 0) ≡ (0, 1, 0), is 11 cm⁻¹, moving the atoms mostly along c, with 53% of its kinetic energy on Te (33% on Te2 and 20% on Te1), 29% on Dy and 11% on Rb. Under 40 cm⁻¹ the fit can be off by tens of cm⁻¹, and can hide a weak instability. A mode can be low because its atoms are heavy, so these shares needn't show which atom is held most loosely.", "At 600 K its phonons are strongly damped. Heat then also shifts their frequencies, which is left out, and can change the value by a third or more. The 4f levels of Dy, which scatter phonons and hold heat in a real crystal, are left out.", "A separate calculation of its harmonic spectrum, by frozen waves, found no imaginary mode at its own wavevectors.", "The remaining notes are on the crystal's structure and ground state.", "The ground state's band edges weren't searched for again with spin–orbit coupling, so its gap with that may be too wide."]}, "run_times": {"this_property": ["Drawing of randomly displaced supercells: 2 s on 4 vCPUs (AMD EPYC).", "Our DFT code, r²SCAN+rVV10 single point, 122 runs: from 10 s (36 atoms, 2×2×2 k-mesh) to 55 s (60 atoms, 12 k-points) on 16 vCPUs, summing to 44 min.", "Our DFT code, r²SCAN DFPT permittivity and Born charges with their ground state (12 atoms, 48 k-points, 768-point k-mesh for the field's response in a reduced basis): 7.0 min on 16 vCPUs (AMD EPYC).", "phono3py and FourPhonon, phonon Boltzmann transport with three-phonon scattering and randomly sampled four-phonon processes, after a fit of force constants to given forces (12 atoms, 750 three-phonon q-points): 4.9 min on 16 vCPUs (Intel Xeon).", "Together these used 15 vCPU-hours."]}}